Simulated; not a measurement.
{"formula": "BaSrSiSe4", "space_group": "P2_1/m", "property": "Raman spectrum", "method": {"name": "harmonic modes at Γ, from force constants by displacements in r²SCAN+rVV10, and Born charges and Raman tensors by perturbation theory in r²SCAN, with Placzek's formula for a powder's areas at 532 nm and 300 K, off resonance", "program": "The DFT code, with our own scripts for the modes, their symmetries and their areas", "known_error": "In our tests on 40 insulators, half of 110 measured Raman lines were met within 1.4%, and nine in ten within 7%; the line of largest area was the one that is measured strongest in 8 of 10 crystals (whose spectra we took from memory), and no efficiency was set against a measured one."}, "notes": ["Strongest means of largest area. Widths aren't calculated, and a narrow line may stand taller.", "Only a few kinds of bond are examined in naming a mode's motion, so it may also stretch others.", "The remaining notes are on the crystal's structure and ground state.", "The gap in r²SCAN+rVV10 is typically 20 to 30% too narrow, by our tests."], "caution": "Some of these results are doubtful; see the notes after them.", "structure": {"cell": {"a": 6.903, "b": 6.992, "c": 8.829, "beta": 108.43}, "sites": [["Ba", "2e", 0.2241, 0.25, 0.4274], ["Sr", "2e", 0.2742, 0.25, 0.9484], ["Si", "2e", 0.7114, 0.25, 0.8029], ["Se", "2e", 0.8896, 0.25, 0.0659], ["Se", "2e", 0.9048, 0.25, 0.6362], ["Se", "4f", 0.5025, 0.0041, 0.2525]], "relaxed_in": "r²SCAN+rVV10", "starting_structure": "a calculated one from the Alexandria database"}, "values": {"lines_allowed_by_symmetry": 21, "strongest_line_cm-1": 234, "strongest_line_percent_of_area": 42, "strongest_line_efficiency_1e-9_per_cm_per_sr": 750, "total_efficiency_1e-9_per_cm_per_sr": 1800, "lines": [{"frequency_cm-1": 38, "symmetry": "Bg", "area_percent_of_strongest": null, "kinetic_energy_and_motion": "Se 41%, Sr 36%, Ba 23%"}, {"frequency_cm-1": 49, "symmetry": "Ag", "area_percent_of_strongest": null, "kinetic_energy_and_motion": "Ba 48%, Se 40%"}, {"frequency_cm-1": 64, "symmetry": "Bg", "area_percent_of_strongest": 4, "kinetic_energy_and_motion": "Se 87%"}, {"frequency_cm-1": 71, "symmetry": "Ag", "area_percent_of_strongest": 9, "kinetic_energy_and_motion": "Se 53%, Ba 28%"}, {"frequency_cm-1": 72, "symmetry": "Bg", "area_percent_of_strongest": 2, "kinetic_energy_and_motion": "Ba 52%, Se 46%"}, {"frequency_cm-1": 79, "symmetry": "Ag", "area_percent_of_strongest": 1, "kinetic_energy_and_motion": "Se 51%, Sr 28%, Ba 18%"}, {"frequency_cm-1": 81, "symmetry": "Bg", "area_percent_of_strongest": 3, "kinetic_energy_and_motion": "Se 43%, Sr 42%"}, {"frequency_cm-1": 84, "symmetry": "Ag", "area_percent_of_strongest": 7, "kinetic_energy_and_motion": "Ba 66%, Se 23%"}, {"frequency_cm-1": 98, "symmetry": "Bg", "area_percent_of_strongest": 4, "kinetic_energy_and_motion": "Se 89%; turns SiSe₄ groups"}, {"frequency_cm-1": 103, "symmetry": "Ag", "area_percent_of_strongest": 2, "kinetic_energy_and_motion": "Se 69%, Ba 24%; shifts SiSe₄ groups"}, {"frequency_cm-1": 110, "symmetry": "Ag", "area_percent_of_strongest": 6, "kinetic_energy_and_motion": "Se 71%, Sr 21%"}, {"frequency_cm-1": 126, "symmetry": "Ag", "area_percent_of_strongest": 7, "kinetic_energy_and_motion": "Sr 65%, Se 31%"}, {"frequency_cm-1": 129, "symmetry": "Bg", "area_percent_of_strongest": 13, "kinetic_energy_and_motion": "Se 87%; bends SiSe₄ groups"}, {"frequency_cm-1": 132, "symmetry": "Bg", "area_percent_of_strongest": 6, "kinetic_energy_and_motion": "Se 90%; bends SiSe₄ groups"}, {"frequency_cm-1": 140, "symmetry": "Ag", "area_percent_of_strongest": 5, "kinetic_energy_and_motion": "Se 55%, Sr 41%"}, {"frequency_cm-1": 164, "symmetry": "Ag", "area_percent_of_strongest": 29, "kinetic_energy_and_motion": "Se 92%; bends SiSe₄ groups"}, {"frequency_cm-1": 176, "symmetry": "Ag", "area_percent_of_strongest": 34, "kinetic_energy_and_motion": "Se 84%; bends SiSe₄ groups"}, {"frequency_cm-1": 234, "symmetry": "Ag", "area_percent_of_strongest": 100, "kinetic_energy_and_motion": "Se 99%; stretches Si–Se symmetrically"}, {"frequency_cm-1": 419, "symmetry": "Ag", "area_percent_of_strongest": 4, "kinetic_energy_and_motion": "Si 84%, Se 16%; stretches Si–Se antisymmetrically"}, {"frequency_cm-1": 422, "symmetry": "Bg", "area_percent_of_strongest": "<1", "kinetic_energy_and_motion": "Si 82%, Se 18%; stretches Si–Se antisymmetrically"}, {"frequency_cm-1": 437, "symmetry": "Ag", "area_percent_of_strongest": 4, "kinetic_energy_and_motion": "Si 84%; stretches Si–Se antisymmetrically"}], "optical_modes_by_where_symmetry_allows_them": {"Raman": "13Ag + 8Bg", "infrared": "7Au + 11Bu"}, "mean_electronic_permittivity": 5.11}, "ground_state": {"method": "r²SCAN+rVV10", "program": "dft", "energy_above_hull_meV_per_atom": 0, "magnetic_order": "none"}, "notes_on_the_results": {"notes": ["Its lines under 50 cm⁻¹ aren't counted among the strongest, in the shares or in the efficiencies. They lie close to the laser's own line, and their areas go nearly as the inverse square of an unsure frequency. As calculated, and in percent of the strongest line above 50 cm⁻¹, those areas are 14 at 38 and 7 at 49 cm⁻¹.", "In the vibration at 234 cm⁻¹, with the largest move of an atom taken as 0.1 Å, the first-order changes of length include +0.08 to +0.11 Å for Si–Se (2.26 to 2.28 Å long, and changing most at 2.28), −0.03 to +0.03 Å for Sr–Se (3.11 to 3.66 Å long, and changing most at 3.23) and −0.10 to +0.02 Å for Ba–Se (3.29 to 3.61 Å long, and changing most at 3.30).", "For the three strongest lines above 50 cm⁻¹, the sites with at least 15% of the kinetic energy are: Se3 (46%), Se1 (28%) and Se2 (25%) in the Ag line at 234 cm⁻¹; Se3 (62%) in the Ag line at 176 cm⁻¹; Se3 (50%), Se1 (21%) and Se2 (20%) in the Ag line at 164 cm⁻¹. An element's sites are numbered in the structure's order.", "With a least direct gap of only 2.83 eV in r²SCAN+rVV10, the Raman strengths are rough, and in our test a gap of 1.2 eV gave ZnO the wrong strongest line. They grow fast as a gap narrows, so any error in the gap shows in them, and a laser of 2.33 eV that is near the real gap, or above it, gives other strengths, by resonance.", "The lowest frequency is too near zero to tell whether the crystal would distort, since for such a vibration a real one under 20 cm⁻¹ can't be told from an imaginary one.", "An imaginary mode, Au at 18i cm⁻¹, isn't Raman-active, and so isn't among the lines.", "Its harmonic spectrum, by frozen waves, has a mode of 18i cm⁻¹ at Γ, so the crystal may distort at 0 K, and all of this is for the undistorted structure."]}, "run_times": {"this_property": ["r²SCAN+rVV10 finite-difference Γ-point phonons with their ground state (14 atoms, 36 k-points): 3.2 min on 16 vCPUs (Intel Xeon).", "r²SCAN DFPT permittivity and Born charges with their ground state (14 atoms, 36 k-points, 120-point k-mesh for the density and further k-points of its own for the field's response): 95 s on 16 vCPUs (AMD EPYC).", "r²SCAN DFPT Raman tensors and χ⁽²⁾ with their ground state (14 atoms, 48 k-points, 100-point k-mesh for the density and further k-points of its own for the field's response): 15 min on 16 vCPUs (Intel Xeon).", "Together these used 5.3 vCPU-hours."]}}